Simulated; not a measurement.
{"formula": "PtS2Cl8", "space_group": "P2_1/c", "property": "effective masses", "method": {"name": "r²SCAN+rVV10 without spin–orbit coupling or phonons, as the bare bands' conductivity masses, averaged over each edge's carriers at 300 K", "program": "The DFT code and BoltzTraP2 26.3.1"}, "notes": ["A carrier's mass is the harmonic mean over directions.", "The distance to the next band is the least at one k-point, among the states within 0.1 eV of the edge.", "Coordinates of k are in the reciprocal axes of the conventional cell.", "The remaining notes are on the crystal's structure and ground state.", "In a crystal of molecules, the gap in r²SCAN+rVV10 was typically 35 to 45% narrower than by G₀W₀ in our tests."], "caution": "Some of these results are doubtful; see the notes after them.", "values": {"electron_mass_mₑ": 2.7, "electron_masses_by_direction_mₑ": {"at 5° from [101]": 1.6, "along b": 2.7, "at 24° from a": 8.0}, "electron_density_of_states_mass_mₑ": 3.2, "effective_density_of_conduction_states_at_300_K_per_cm3": 1.4e+20, "conduction_bottom_at": "Γ", "distance_to_the_next_conduction_band_eV": 0.0, "hole_mass_mₑ": 3.2, "hole_masses_by_direction_mₑ": {"at 2° from a": 1.6, "along b": 3.5, "at 2° from the normal to the ab plane": 23}, "hole_density_of_states_mass_mₑ": 7.7, "effective_density_of_valence_states_at_300_K_per_cm3": 5.4e+20, "valence_top_at": "near k = (0.24, 0.17, −0.43)", "distance_to_the_next_valence_band_eV": 0.0}, "structure": {"cell": {"a": 6.214, "b": 7.058, "c": 12.343, "beta": 99.45}, "sites": [["Pt", "2a", 0, 0, 0], ["S", "4e", 0.2995, 0.2098, 0.0211], ["Cl", "4e", 0.1661, 0.6035, 0.3543], ["Cl", "4e", 0.2191, 0.0754, 0.415], ["Cl", "4e", 0.2555, 0.6683, 0.6226], ["Cl", "4e", 0.3044, 0.1635, 0.6668]], "relaxed_in": "r²SCAN+rVV10", "starting_structure": "a measured one from the Crystallography Open Database"}, "ground_state": {"method": "r²SCAN+rVV10", "program": "dft", "energy_above_hull_meV_per_atom": 0, "magnetic_order": "none"}, "notes_on_the_results": {"on_the_method": {"known_error": "We have no test on crystals of molecules or on bands as narrow as its holes', whose masses depend strongly on the functional, and whose real carriers often hop as small polarons."}}, "run_times": {"this_property": ["r²SCAN+rVV10 single point with band energies, 6 runs (22 atoms, 24 k-points): from 8 s (bands at 38 k-points) to 39 s (bands at 320 k-points) on 16 vCPUs (AMD EPYC), summing to 2.4 min.", "r²SCAN+rVV10 single point with band energies (22 atoms, 24 k-points, bands at 1 k-point): 16 s on 4 vCPUs (AMD EPYC).", "BoltzTraP2, band interpolation and Boltzmann transport (22 atoms, 14 bands, 557 irreducible k-points): 17 s on 4 vCPUs (Intel Xeon).", "Together these used 40 vCPU-minutes."]}}